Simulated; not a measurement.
{"formula": "Nb3Ga2", "space_group": "P4/mbm", "property": "surface energy and work function", "of": {"face": "(1 0 0)", "terminations": ["Nb, with Ga at 0.87 Å beneath it as cut", "Ga, with Nb at 0.35 Å beneath it as cut"]}, "method": {"name": "r²SCAN on a slab", "program": "dft", "known_error": "In our r²SCAN tests, work functions were 0.2 eV too low on average and up to 0.7 (37 faces of 16 crystals), and five elements' mean surface energies within 21% of measurement; compounds' are untested."}, "notes": ["The surface stress is rough: in our test on one face of a metal, it went from 0.8 to 1.9 N/m with the mesh and the thickness.", "The cut breaks 24.8 Nb–Ga (2.73 to 2.74 Å), 20.6 Nb–Nb (3.09 to 3.43 Å) and 4.1 Ga–Ga (2.45 Å) bonds per nm², for the two new faces together.", "The slab's two sides differ, so its energy and stress are their means, and any pair of numbers is in the order of the terminations.", "The slab is bare and stoichiometric. A learned potential (PET-OMat) chose its cut and starting positions, from which r²SCAN relaxed it, with its middle held. A reconstruction may have been missed, and no other thickness was tried."], "values": {"mean_surface_energy_J_per_m2": 2.48, "work_function_eV": [3.58, 4.29], "mean_tensile_surface_stress_averaged_over_directions_N_per_m": 1.6, "outer_atoms_move_out_from_slab_middle_A": [{"Nb": -0.25}, {"Ga": 0.07}]}, "structure": {"cell": {"a": 6.904, "c": 3.511}, "sites": [["Nb", "2a", 0, 0, 0], ["Nb", "4h", 0.1758, 0.6758, 0.5], ["Ga", "4g", 0.3746, 0.8746, 0]], "relaxed_in": "r²SCAN", "starting_structure": "a measured one from the Crystallography Open Database", "slab": {"atoms": 20, "thickness_A": 13.8, "surface_cell": {"a": 3.51, "b": 6.9, "gamma": 90.0}}}, "ground_state": {"method": "r²SCAN", "program": "dft", "energy_above_hull_meV_per_atom": 0, "magnetic_order": "none"}, "notes_on_the_results": {"notes": ["Another cut of this face gives 2.4 J/m²."]}, "run_times": {"this_property": ["The learned potential PET-OMat, first guess at the structure, which DFT may not use (10 atoms): 9 s on 4 vCPUs (AMD EPYC).", "The learned potential PET-OMat, screening and relaxations of candidate slabs, 3 runs (at most 112 atoms): from 26 s (1 face) to 3.9 min (11 faces) on 16 vCPUs, summing to 5.3 min.", "r²SCAN relaxation in a fixed cell, 6 runs (cell with vacuum): from 41 s (40 atoms, 33 k-points, 6 steps) to 5.4 min (100 atoms, 12 k-points, 7 steps) on 16 vCPUs (AMD EPYC), summing to 11 min.", "r²SCAN single point, 11 runs: from 18 s (10 atoms, 1,280 k-points) to 3.2 min (100 atoms, 24 k-points, cell with vacuum) on 16 vCPUs (AMD EPYC), summing to 12 min.", "Together these used 7.5 vCPU-hours.", "These runs were for 6 cuts of its faces together."]}}